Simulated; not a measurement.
{"formula": "Tl2ThPuSe4", "space_group": "P2/m", "property": "band gap", "method": {"name": "HSE06, without phonons or spin–orbit coupling", "program": "dft", "known_error": "We have no test on such magnets, and in our tests on four magnetic dioxides of actinides HSE06 missed the measured gap by 0.3 eV on average."}, "notes": ["Whether the gap is direct is judged in the zone of the magnetic cell, which is twice as large as the crystal's primitive cell and folds its bands.", "Spin–orbit coupling, which is left out, may narrow or close this gap.", "In our tests on 202 insulators with thallium, it took 0.15 eV off the gap in the median, and up to 1.0.", "HSE06 with spin–orbit coupling isn't set up here for magnets.", "The remaining notes are on the crystal's structure and ground state.", "A partly filled 5f shell has several states in r²SCAN, and a calculation can end in one that is up to 0.1 eV per atom above the lowest, with another gap and another ranking of the magnetic orders. In our tests, r²SCAN's volumes for metals with moments on plutonium ran from 6% too small to 10% too large.", "The ground state's moments on plutonium are the spins alone, without the orbital moments that spin–orbit coupling brings. The real moments on plutonium, and their order, may be quite different, and in many such metals they vanish.", "DFT can miss strong correlation in the 5f bands of plutonium, so the real states at the Fermi level may be quite different.", "r²SCAN+rVV10 can give a metal moments that are too large, or that the real one lacks, and can choose the wrong order."], "caution": "The crystal's structure or ground state is in some doubt; see the notes after the results.", "values": {"band_gap_eV": 0.33, "gap_type": "direct", "least_direct_gap_eV": 0.33, "band_gap_with_spin_orbit_eV": null}, "structure": {"cell": {"a": 7.374, "b": 4.288, "c": 8.069, "beta": 107.77}, "sites": [["Tl", "1a", 0, 0, 0], ["Tl", "1e", 0.5, 0.5, 0], ["Th", "1f", 0, 0.5, 0.5], ["Pu", "1g", 0.5, 0, 0.5], ["Se", "2m", 0.2323, 0, 0.7123], ["Se", "2n", 0.2562, 0.5, 0.2883]], "relaxed_in": "r²SCAN+rVV10", "starting_structure": "a calculated one from the Alexandria database"}, "ground_state": {"method": "r²SCAN+rVV10", "program": "dft", "energy_above_hull_meV_per_atom": 74, "band_gap_eV": 0.0, "band_gap_with_spin_orbit_eV": 0.0, "magnetic_order": "antiferromagnetic", "kind_of_order_is_decided_in_this_method": false}, "notes_on_the_results": {"notes": ["The remaining notes are on the crystal's structure and ground state.", "The magnetic order is undecided, since the lowest states are too close to rank with confidence.", "Spin–orbit coupling takes the ground state's density of states at the Fermi level from 0.24 to 0.46 per eV per atom."]}, "run_times": {"this_property": ["HSE06 single point with band energies, 3 runs (16 atoms, 32 k-points, spin-polarised): from 21 min to 34 min (both of those: bands at 10 k-points) on 32 vCPUs (Intel Xeon), summing to 79 min.", "PBEsol+U single point, 2 runs (16 atoms, 6 k-points, spin-polarised): 24 to 48 s each on 4 vCPUs (Intel Xeon).", "PBEsol+U search for the lowest filling of the orbitals (16 atoms, 6 k-points, spin-polarised, light settings): 54 s on 4 vCPUs (Intel Xeon).", "Together these used 42 vCPU-hours."]}}